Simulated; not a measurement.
{"formula": "FeSO4·H2O", "space_group": "C2/c", "property": "phonon spectrum", "method": {"name": "harmonic phonons by finite displacements in r²SCAN+U", "program": "The DFT code for the forces and phonopy 4.13 for the interpolation, with our own scripts for the force constants and sums", "known_error": "In our tests of r²SCAN on magnetic insulators, mostly with a U, the highest optical frequency at Γ, without any longitudinal shift, was typically 1% from the measured one and at worst 35% (17 crystals), and the entropy, which lacks the spins' part, up to 22% too low (4)."}, "notes": ["The force constants are from frozen waves at 6 distinct wavevectors, on a superlattice that is at least 10 Å across.", "The LO–TO splitting is from Born charges and ε∞ found by perturbation theory with PBEsol+U, on the crystal as relaxed in PBEsol+U, with a U of 3.5 eV on Fe, so the longitudinal modes and the highest frequency are less sure than the rest.", "The optical frequencies at Γ are without the shift of the longitudinal modes.", "The sums over the modes are given whether or not the crystal survives to each temperature, and leave out anharmonicity, thermal expansion and the spins' part.", "An instability between the calculated wavevectors could be missed, as could a weak one to a uniform strain.", "The Debye temperature is that of a Debye spectrum with the same mean frequency, and can lie far from the usual one, which rests on the sound waves.", "Wavevectors q are in the reciprocal axes of the conventional cell. After ≡ comes the shortest equivalent one.", "The remaining notes are on the crystal's structure and ground state.", "In our tests on oxides, the gap in r²SCAN with a U missed measured ones by 0.5 eV on average, and was about as often too wide as too narrow.", "r²SCAN+U can choose the wrong magnetic order, or give one to a crystal that really has none."], "caution": "Some of these results are doubtful; see the notes after them.", "structure": {"cell": {"a": 6.983, "b": 7.675, "c": 7.635, "beta": 116.04}, "sites": [["Fe", "4c", 0.25, 0.25, 0], ["H", "8f", 0.0859, 0.033, 0.7073], ["S", "4e", 0, 0.4097, 0.25], ["O", "4e", 0, 0.8923, 0.25], ["O", "8f", 0.0158, 0.3014, 0.0986], ["O", "8f", 0.1925, 0.4759, 0.8383]], "relaxed_in": "r²SCAN+U (U = 2.5 eV on Fe)", "starting_structure": "a measured one from the Crystallography Open Database"}, "values": {"has_imaginary_modes": false, "highest_frequency_cm-1": 3512, "optical_frequencies_at_gamma_cm-1": [68, 101, 106, 115, 134, 147, 164, 172, 177, 209, 216, 221, 225, 228, 260, 275, 288, 295, 309, 310, 312, 415, 424, 499, 520, 548, 569, 598, 607, 610, 612, 669, 673, 833, 880, 887, 911, 991, 994, 1049, 1053, 1087, 1108, 1159, 1203, 1561, 1574, 3396, 3408, 3427, 3430], "highest_longitudinal_frequency_at_gamma_cm-1": 3511, "frequencies_at_zone_boundary_cm-1": {"q = (0, 0, 1/2)": [55, 55, 76, 76, 103, 103, 118, 118, 151, 151, 179, 179, 198, 198, 226, 226, 260, 260, 286, 286, 296, 296, 322, 322, 420, 420, 510, 510, 564, 564, 604, 604, 611, 611, 673, 673, 868, 868, 906, 906, 992, 992, 1056, 1056, 1097, 1097, 1215, 1215, 1568, 1568, 3402, 3402, 3430, 3430], "q = (1/2, 1/2, 0)": [59, 74, 86, 110, 121, 123, 132, 142, 155, 155, 169, 188, 204, 218, 224, 243, 259, 268, 275, 276, 298, 313, 317, 322, 413, 417, 496, 501, 591, 601, 604, 610, 620, 621, 647, 653, 866, 875, 883, 921, 991, 992, 1042, 1059, 1102, 1144, 1188, 1202, 1564, 1580, 3395, 3407, 3444, 3454], "q = (1/2, 1/2, 1/2)": [60, 70, 87, 104, 108, 112, 135, 144, 157, 162, 172, 200, 212, 213, 223, 235, 248, 252, 285, 295, 300, 311, 312, 325, 415, 417, 492, 505, 590, 600, 601, 611, 613, 635, 647, 658, 846, 852, 904, 913, 991, 994, 1051, 1054, 1118, 1126, 1173, 1226, 1570, 1574, 3396, 3404, 3446, 3455], "q = (1, 0, 0) ≡ (0, 1, 0)": [85, 99, 102, 107, 132, 132, 132, 143, 153, 155, 176, 179, 211, 213, 223, 226, 256, 260, 275, 291, 301, 308, 318, 319, 414, 415, 520, 528, 557, 564, 591, 604, 611, 614, 658, 675, 828, 870, 887, 932, 991, 994, 1039, 1069, 1124, 1170, 1177, 1180, 1571, 1592, 3402, 3424, 3427, 3429], "q = (1, 0, 1/2)": [105, 105, 114, 114, 124, 124, 138, 138, 145, 145, 186, 186, 198, 198, 235, 235, 264, 264, 273, 273, 302, 302, 318, 318, 414, 414, 524, 524, 560, 560, 596, 596, 614, 614, 667, 667, 855, 855, 908, 908, 992, 992, 1053, 1053, 1135, 1135, 1190, 1190, 1582, 1582, 3411, 3411, 3429, 3429]}, "dispersion_cm-1": {"(ζ, 0, 0)": {"ζ = 0": [0, 0, 0, 68, 101, 106, 115, 134, 155, 169, 172, 177, 216, 221, 225, 228, 232, 275, 282, 295, 309, 310, 312, 323, 415, 424, 499, 520, 548, 585, 607, 610, 612, 616, 669, 675, 880, 887, 895, 911, 991, 994, 1049, 1087, 1108, 1112, 1174, 1203, 1561, 1574, 3396, 3408, 3430, 3485], "ζ = 1/2*": [70, 72, 103, 115, 118, 129, 130, 131, 148, 148, 173, 183, 207, 223, 228, 241, 246, 249, 286, 294, 296, 315, 317, 319, 413, 419, 497, 502, 591, 594, 605, 612, 617, 626, 643, 653, 870, 873, 883, 924, 990, 993, 1041, 1078, 1119, 1138, 1175, 1193, 1564, 1579, 3394, 3406, 3445, 3462], "ζ = 1": [85, 99, 102, 107, 132, 132, 132, 143, 153, 155, 176, 179, 211, 213, 223, 226, 256, 260, 275, 291, 301, 308, 318, 319, 414, 415, 520, 528, 557, 564, 591, 604, 611, 614, 658, 675, 828, 870, 887, 932, 991, 994, 1039, 1069, 1124, 1170, 1177, 1180, 1571, 1592, 3402, 3424, 3427, 3429]}, "(0, ζ, 0)": {"ζ = 0": [0, 0, 0, 68, 102, 106, 115, 134, 147, 164, 172, 179, 209, 221, 225, 228, 239, 260, 275, 288, 308, 309, 312, 329, 415, 424, 499, 525, 548, 569, 598, 607, 612, 618, 669, 673, 833, 880, 887, 911, 994, 1000, 1049, 1053, 1087, 1159, 1184, 1203, 1561, 1577, 3396, 3425, 3427, 3430], "ζ = 1/2*": [32, 74, 97, 102, 108, 126, 127, 138, 146, 150, 176, 176, 202, 214, 218, 242, 250, 268, 276, 288, 299, 308, 319, 320, 416, 419, 510, 526, 554, 563, 593, 606, 611, 617, 666, 673, 830, 876, 883, 925, 992, 996, 1043, 1063, 1103, 1170, 1179, 1187, 1567, 1585, 3399, 3424, 3426, 3429], "ζ = 1": [85, 99, 102, 107, 132, 132, 132, 143, 153, 155, 176, 179, 211, 213, 223, 226, 256, 260, 275, 291, 301, 308, 318, 319, 414, 415, 520, 528, 557, 564, 591, 604, 611, 614, 658, 675, 828, 870, 887, 932, 991, 994, 1039, 1069, 1124, 1170, 1177, 1180, 1571, 1592, 3402, 3424, 3427, 3429]}, "(0, 0, ζ)": {"ζ = 0": [0, 0, 0, 68, 101, 108, 115, 134, 157, 172, 173, 177, 214, 216, 221, 225, 228, 273, 275, 292, 295, 310, 312, 330, 415, 424, 499, 520, 548, 578, 602, 607, 610, 612, 669, 677, 863, 880, 887, 911, 991, 994, 1049, 1067, 1087, 1108, 1203, 1220, 1561, 1574, 3396, 3408, 3430, 3430], "ζ = 1/4*": [36, 37, 56, 73, 98, 101, 123, 126, 157, 158, 174, 183, 200, 208, 223, 226, 241, 272, 277, 293, 293, 304, 316, 328, 416, 423, 502, 517, 553, 574, 603, 606, 611, 611, 670, 676, 865, 872, 898, 910, 991, 993, 1051, 1063, 1090, 1105, 1207, 1220, 1563, 1573, 3398, 3406, 3430, 3430], "ζ = 1/2": [55, 55, 76, 76, 103, 103, 118, 118, 151, 151, 179, 179, 198, 198, 226, 226, 260, 260, 286, 286, 296, 296, 322, 322, 420, 420, 510, 510, 564, 564, 604, 604, 611, 611, 673, 673, 868, 868, 906, 906, 992, 992, 1056, 1056, 1097, 1097, 1215, 1215, 1568, 1568, 3402, 3402, 3430, 3430]}}, "density_of_states": {"bin_width_cm-1": 200, "percent_of_modes": [22, 22, 12, 10, 11, 10, 1, 4, 0, 0, 0, 0, 0, 0, 0, 0, 1, 6]}, "mean_frequency_cm-1": 751, "mean_frequency_by_element_cm-1": {"Fe": 197, "H": 1700, "S": 686, "O": 496}, "debye_temperature_of_the_mean_frequency_K": 1441, "widest_gap_cm-1": 1802, "branch_groups": [{"branches": 24, "range_cm-1": [0, 344], "kinetic_energy_percent": {"O": 64, "Fe": 24}}, {"branches": 2, "range_cm-1": [413, 424], "kinetic_energy_percent": {"O": 99}}, {"branches": 2, "range_cm-1": [490, 528], "kinetic_energy_percent": {"O": 90}}, {"branches": 8, "range_cm-1": [548, 677], "kinetic_energy_percent": {"O": 63, "H": 19, "S": 17}}, {"branches": 4, "range_cm-1": [828, 932], "kinetic_energy_percent": {"H": 92}}, {"branches": 2, "range_cm-1": [988, 1000], "kinetic_energy_percent": {"O": 95}}, {"branches": 6, "range_cm-1": [1039, 1240], "kinetic_energy_percent": {"O": 56, "S": 42}}, {"branches": 2, "range_cm-1": [1561, 1592], "kinetic_energy_percent": {"H": 93}}, {"branches": 4, "range_cm-1": [3394, 3512], "kinetic_energy_percent": {"H": 94}}], "zero_point_energy_meV_per_atom": 139.7, "vibrational_free_energy_meV_per_atom": {"50 K": 140, "100 K": 138, "200 K": 131, "298 K": 118, "600 K": 51, "1000 K": -85}, "vibrational_entropy_J_per_K_mol_atoms": {"50 K": 1.1, "100 K": 4.1, "200 K": 10.1, "298 K": 15.2, "600 K": 27.1, "1000 K": 37.6}, "isochoric_heat_capacity_J_per_K_mol_atoms": {"50 K": 2.5, "100 K": 6.3, "200 K": 11.2, "298 K": 14.4, "600 K": 19.4, "1000 K": 21.8}, "isochoric_specific_heat_at_298_K_J_per_g_K": 0.76, "mean_on_site_force_constant_N_per_m": {"Fe": 167, "H": 259, "S": 1231, "O": 406}, "rms_displacement_along_one_axis_at_298_K_Å": null, "rms_displacement_along_one_axis_at_0_K_Å": null, "rms_displacement_by_axis_at_298_K_Å": null}, "measured": ["Measured: highest zone-centre phonon 3391 cm⁻¹ (powder, 295 K, FTIR transmission in KBr).", "Measured: highest zone-centre phonon 3368 cm⁻¹ (powder, 295 K, Raman)."], "ground_state": {"method": "r²SCAN+U", "program": "dft", "energy_above_hull_meV_per_atom": 0, "magnetic_order": "antiferromagnetic"}, "notes_on_the_results": {"notes": ["No mode is imaginary at the wavevectors that were calculated. Between them the interpolation dips to 25i cm⁻¹ in a few modes, which is probably its own error. Calculated directly at q = (0, 1/3, 0), where it gave 23i, the lowest mode is 40 cm⁻¹.", "The zone's boundary is listed only where a wave doubles the cell. The softest mode there has 57% of its kinetic energy on O, 21% on Fe and 21% on S. O moves furthest.", "The displacements are unsettled and may be far off, and the sums at 50 to 200 K are less sure than the rest, since they rest on the longest waves, which the interpolation makes too soft.", "The forces are those of its calculated antiferromagnetic order at 0 K.", "The dispersion's lines are in the reciprocal axes of the conventional cell, and run from Γ up to the wave that doubles the primitive cell. A point with * is interpolated, which is least sure for the lowest branches, and can make a real mode imaginary. At ζ = 0 the longitudinal modes have their shift for that direction. Here the interpolation may well make the lowest modes too soft."]}, "run_times": {"this_property": ["r²SCAN+U single point, 150 runs (spin-polarised): from 18 s (36 atoms, 36 k-points) to 2.4 min (108 atoms, 12 k-points) on 16 vCPUs (AMD EPYC), summing to 2.0 h.", "PBEsol+U single point, 3 runs (36 atoms, spin-polarised): from 9 s (36 k-points) to 19 s (120 k-points) on 16 vCPUs (AMD EPYC), summing to 37 s.", "PBEsol+U search for the lowest filling of the orbitals (36 atoms, 8 k-points, spin-polarised, light settings): 41 s on 4 vCPUs (AMD EPYC).", "PBEsol+U relaxation (36 atoms, 36 k-points, spin-polarised, 8 steps): 25 s on 16 vCPUs (AMD EPYC).", "PBEsol+U single point with band energies, 2 runs (36 atoms, 120 k-points, spin-polarised): 19 s (bands at 28 k-points) and 38 s (bands at 76 k-points) on 16 vCPUs (AMD EPYC).", "PBEsol+U DFPT permittivity and Born charges with their ground state (36 atoms, 36 k-points, further k-points of its own for the field's response, spin-polarised): 92 s on 16 vCPUs (AMD EPYC).", "phonopy, phonon spectrum and thermal properties from given force constants (18 atoms): 21 s on 4 vCPUs (Intel Xeon).", "phonopy, phonon density of states from given force constants (18 atoms): 6 s on 4 vCPUs (Intel Xeon).", "phonopy, phonon dispersion from given force constants (18 atoms): 2 s on 4 vCPUs (Intel Xeon).", "Together these used 32 vCPU-hours."]}}